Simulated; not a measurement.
{"formula": "La3Rh2Pd2Ge4", "space_group": "Immm", "property": "optical response and colour of a metal", "method": {"name": "r²SCAN", "program": "dft", "known_error": "In our tests on 21 metals, its reflectance near 633 nm missed the measured one by 4 percentage points in the median, but by 19 to 28 in copper, TiN and AuAl₂, and in an earlier test by 38 in VN."}, "notes": ["The spectrum is that of independent particles, without local fields or spin–orbit coupling. The free electrons' damping isn't calculated, but taken as 0.1 eV. The transitions between bands are smeared by 0.1 eV, and their lifetimes, which would smooth peaks and dips, are left out.", "A reflectance is a flat surface's at normal incidence, and the colour is that of its mirror reflection in daylight. They and ε are means over polarisations. The film is free-standing and has that mean ε, and the sunlight is AM1.5G. The sphere is far smaller than the wavelength, and a value for a range is a mean over photon energy. The dip is the lowest clear local minimum from 390 to 750 nm, and its place is only rough.", "r²SCAN misplaces the f levels of La, so the transitions from or to them are unreliable.", "The lowest plasmon is taken as the first energy at which ε₁ rises through zero with an ε₂ under 2, or under 5 if that zero is sharp. The strongest peak of energy loss can lie far higher. Over 8 eV ε₁ often grazes zero, so the plasmon can be many eV wide, and another zero could have counted. Its energy hasn't been tested against measurement."], "structure": {"cell": {"a": 4.166, "b": 4.338, "c": 25.377}, "sites": [["La", "2a", 0, 0, 0], ["La", "4j", 0.5, 0, 0.3526], ["Rh", "4i", 0, 0, 0.2502], ["Pd", "4j", 0.5, 0, 0.0997], ["Ge", "4i", 0, 0, 0.4505], ["Ge", "4j", 0.5, 0, 0.1991]], "relaxed_in": "r²SCAN", "starting_structure": "a calculated one from the Open Quantum Materials Database"}, "values": {"unscreened_plasma_energy_of_free_electrons_eV": 2.77, "least_unscreened_plasma_energy_over_polarisations_eV": 2.38, "polarisation_of_plasmon_and_onset": "along a", "lowest_plasmon_eV": 12.95, "interband_onset_eV": null, "reflectance_percent": {"450 nm": 41, "550 nm": 40, "633 nm": 44, "650 nm": 46}, "permittivity_at_633_nm": {"ε1": 2.2, "ε2": 12}, "dip_in_reflectance": {"wavelength_nm": 390, "reflectance_percent": 39}, "interband_ε2": {"0.5 eV": 41, "0.75 eV": 39, "1 eV": 37, "1.25 eV": 21, "1.5 eV": 16, "2 eV": 11, "3 eV": 12, "5 eV": 8.0}, "colour_CIELAB": {"L*": 70, "a*": 2, "b*": -1, "C*": 2}, "sunlight_absorbed_by_an_opaque_piece_percent": 49, "daylight_through_a_10_nm_film_percent": 35, "width_of_hyperbolic_range_eV": 0.0, "absorption_of_a_small_sphere_in_water_um2_per_um3": {"400 to 700 nm": 17, "700 to 1350 nm": 6.5}, "mean_interband_ε2_from_800_to_2500_nm": 31}, "ground_state": {"method": "r²SCAN", "program": "dft", "energy_above_hull_meV_per_atom": 0, "magnetic_order": "none"}, "notes_on_the_results": {"notes": ["The free electrons' plasma energy is 2.77 eV (3.3 along a, 2.4 along b and 2.5 along c). The plasmon is given for light polarised along a, where the crystal conducts best. That polarisation's ε₁ first rises through zero at 0.76 eV, but with an ε₂ of 24 that is too damped to count as a plasmon. The lowest zero that is sharp, or has little loss, is the plasmon at 12.95 eV.", "For light polarised along a, the ε₂ of the transitions between bands is already over 1 at 0.3 eV, the lowest energy that is looked at, so no onset is given. A clear window, in which it stays under 1 just above the plasmon, is looked for only where the plasmon lies under 5 eV.", "At 633 nm, by axis, ε is 6.1 + 13i along a, 2.5 + 13i along b and −2.0 + 8.0i along c. Depending on the polarisation, it reflects 42% along a, 44% along b and 45% along c, a contrast of 3 points.", "The absorption of a small sphere of it in water has no strong, clear peak between 0.5 and 5 eV, but rises to 56 μm² per μm³ by 5 eV. The sphere's plasmon needs ε₁ near −3.5 and a small ε₂.", "From 0.89 eV to 2.04 eV, ε₁ is negative for one polarisation and positive for another, and that is the widest of several such stretches. But to count as hyperbolic it has to be larger in size than ε₂ in both, and no such range is 0.05 eV wide. Within that stretch it comes nearest at 1.87 eV, where ε is 5.9 + 13i along a, 1.4 + 16i along b and −4.0 + 8.7i along c."]}, "run_times": {"this_property": ["r²SCAN single point with independent-particle optics (11 atoms, 288 k-points, 204 bands, k·p interpolation between the k-points): 6.5 min on 4 vCPUs (AMD EPYC)."]}}